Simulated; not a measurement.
{"formula": "SrC2", "space_group": "C2/c", "property": "elastic stiffness", "method": {"name": "r²SCAN, from the stresses under strains of about 1% with the atoms relaxed, at 0 K", "program": "dft", "known_error": "In our tests of r²SCAN on semiconductors and insulators without moments, the bulk modulus was typically 6% from the measured one (167 crystals), and the shear modulus 4%, mostly too high (57)."}, "notes": ["The constants are the independent ones, in Voigt's notation, with x along a and y in the plane of a and b.", "The first three moduli are a polycrystal's, as Hill's means of Reuss's and Voigt's bounds, and they give the sound speeds and the Debye temperature. The hydrostatic bulk modulus is a single crystal's, in the limit of zero pressure. The minimum conductivity is Cahill's estimate of what vibrations alone would carry in the same solid fully disordered, at high temperature, and isn't the crystal's.", "An elastically stable crystal can still have unstable vibrations.", "The remaining notes are on the crystal's structure and ground state.", "The gap in r²SCAN is typically 20 to 30% too narrow, by our tests."], "caution": "Some of these results are doubtful; see the notes after them.", "structure": {"cell": {"a": 7.04, "b": 4.455, "c": 7.717, "beta": 107.29}, "sites": [["Sr", "4e", 0, 0.1796, 0.25], ["C", "8f", 0.2218, 0.3543, 0.9439]], "relaxed_in": "r²SCAN", "starting_structure": "a calculated one from the Materials Project"}, "values": {"bulk_modulus_GPa": 48.3, "shear_modulus_GPa": 15.9, "young_modulus_GPa": 42.9, "poisson_ratio": 0.35, "elastically_stable": true, "elastic_constants_GPa": {"C11": 79.8, "C12": 31.4, "C13": 23.8, "C22": 70.1, "C23": 58.3, "C33": 70.2, "C44": 43.0, "C55": 12.7, "C66": 17.0, "C15": -1.1, "C25": 11.0, "C35": 7.4, "C46": 19.5}, "density_g_per_cm3": 3.21, "hydrostatic_bulk_modulus_GPa": 46.9, "bulk_modulus_bounds_GPa": [46.9, 49.7], "shear_modulus_bounds_GPa": [10.1, 21.6], "universal_anisotropy_index": 5.8, "bulk_over_shear_modulus": 3.04, "young_moduli_along_x_y_z_GPa": [61.9, 17.3, 21.3], "linear_compressibilities_along_x_y_z_per_TPa": [7.88, 5.54, 7.89], "longitudinal_sound_speed_km_per_s": 4.65, "transverse_sound_speed_km_per_s": 2.22, "mean_sound_speed_km_per_s": 2.5, "debye_temperature_K": 278, "minimum_lattice_thermal_conductivity_W_per_m_K": 0.7}, "measured": ["Measured on SrC2 (tetragonal, I4/mmm): density 3.2 g/cm³.", "Measured on SrC2 (I4/mmm): density 3.26 g/cm³ (X-ray density)."], "ground_state": {"method": "r²SCAN", "program": "dft", "energy_above_hull_meV_per_atom": 0, "magnetic_order": "none"}, "notes_on_the_results": {"notes": ["The crystal is so anisotropic that its polycrystal's shear modulus, and what follows from that, is only a rough guide."]}, "run_times": {"this_property": ["r²SCAN relaxation in a fixed cell for the elastic constants, 5 runs (6 atoms, 192 k-points): from 6 s (1 step) to 23 s (6 steps) on 4 vCPUs (Intel Xeon), summing to 91 s.", "r²SCAN relaxation in a fixed cell for the elastic constants, 4 runs (6 atoms, 192 k-points): from 7 s (5 steps) to 20 s (6 steps) on 16 vCPUs, summing to 50 s.", "Together these used 19 vCPU-minutes."]}}